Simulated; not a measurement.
{"formula": "GdAlO3", "space_group": "Pnma", "property": "the elastic constants, and the bulk, shear and Young's moduli", "method": {"name": "small strains, starting from the crystal as relaxed in r²SCAN+D4", "program": "our DFT code", "run_in": "r²SCAN+D4", "as_run": ["Our DFT code strained the relaxed crystal, in r²SCAN+D4."], "in_general": "The cell is strained slightly along each independent direction, its atoms are relaxed, and the elastic constants are read from the stresses, in the ground state's own method and magnetic order. The moduli are Hill's means for a dense polycrystal at 0 K. They say how a perfect crystal gives at first, and nothing of when it yields or breaks. Our DFT code, VASP or ABINIT gives the forces and stresses, and our own scripts fit the constants to them. Outside our DFT code they also relax the atoms, and they correct VASP's stress for its cutoff."}, "notes": ["Our DFT code strained the relaxed crystal, in r²SCAN+D4."], "structure": {"cell": {"a": 5.292, "b": 7.426, "c": 5.236}, "sites": [["Gd", "4c", 0.039, 0.25, 0.4912], ["Al", "4a", 0, 0, 0], ["O", "4c", 0.4853, 0.25, 0.5739], ["O", "8d", 0.2151, 0.5393, 0.7155]], "relaxed_in": "r²SCAN+D4", "starting_structure": "a measured one from the Crystallography Open Database"}, "values": {"bulk_modulus_in_GPa": 207, "shear_modulus_in_GPa": 125, "Young's_modulus_in_GPa": 312}, "notes_on_the_results": {"notes": ["Elastic constants in GPa (atoms relaxed under strains of about 1%, x along a and y in the plane of a and b): C₁₁ = 312, C₁₂ = 126, C₁₃ = 124, C₂₂ = 353, C₂₃ = 155, C₃₃ = 402, C₄₄ = 149, C₅₅ = 105, C₆₆ = 162.", "A polycrystal, by Hill's mean: bulk modulus 207 GPa, shear modulus 125 GPa, Young's modulus 312 GPa, Poisson's ratio 0.25.", "A scan of these strained cells with the program dftd4 found no sharp step in D4."]}, "run_times": {"this_calculation": ["Our DFT code, r²SCAN+D4 relaxation in a fixed cell for the elastic constants, 7 runs (20 atoms, 96 k-points, spin-polarised): from 20 s (1 step) to 4.7 min (5 steps) on 16 vCPUs, summing to 16 min.", "dftd4, D4 dispersion coefficients under strain (20 atoms): 2 s on 4 vCPUs (AMD EPYC).", "Together these used 4.2 vCPU-hours."]}}